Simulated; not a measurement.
{"formula": "Zn5TeSe4", "space_group": "R3m", "property": "refractive index and optical absorption", "method": {"name": "r²SCAN by independent particles, moved to HSE06's gap, without excitons, local fields, phonons or spin–orbit coupling", "program": "dft", "known_error": "In our tests on 54 crystals with direct gaps over 1.2 eV, it missed the refractive index measured below the gap by 3% on average, while Abbe numbers were about a quarter too high, and absorption near the edge was often only half the measured."}, "notes": ["If p, d or f levels of Te form a band edge, spin–orbit coupling mixes them, which can shrink the spread between polarisations.", "The onsets share the error of HSE06's gap. In our tests on 150 semiconductors to which it gave 1 to 4 eV, HSE06 missed the measured gap by 0.3 eV on average, and was up to about 1 eV too narrow in ionic ones.", "The remaining notes are on the crystal's structure and ground state.", "With spin–orbit coupling a gap in r²SCAN is usually too narrow, so it needn't be nearer the real one than the gap without."], "caution": "Some of these results are doubtful; see the notes after them.", "values": {"refractive_index_at_long_wavelengths": 2.54, "electronic_permittivity": 6.45, "refractive_index_at_589_nm": 2.74, "refractive_index_at_589_nm_by_polarisation": {"across c": 2.71, "along c": 2.79}, "birefringence_at_long_wavelengths": 0.003, "birefringence_at_589_nm": 0.079, "abbe_number": null, "onset_of_direct_absorption_at_1_per_μm_eV": 2.21, "onset_above_band_gap_eV": 0.76, "onset_of_direct_absorption_at_10_per_μm_eV": 3.55, "direct_absorption_at_589_nm_per_μm": 0.52, "efficiency_of_an_ideal_solar_cell_0.5_μm_thick_by_direct_absorption_percent": 17.4}, "structure": {"cell": {"a": 4.072, "c": 49.845}, "sites": [["Zn", "3a", 0, 0, 0], ["Zn", "3a", 0, 0, 0.1946], ["Zn", "3a", 0, 0, 0.398], ["Zn", "3a", 0, 0, 0.593], ["Zn", "3a", 0, 0, 0.7963], ["Te", "3a", 0, 0, 0.6459], ["Se", "3a", 0, 0, 0.049], ["Se", "3a", 0, 0, 0.2439], ["Se", "3a", 0, 0, 0.4473], ["Se", "3a", 0, 0, 0.8456]], "relaxed_in": "r²SCAN", "starting_structure": "a calculated one from the Alexandria database"}, "ground_state": {"method": "r²SCAN", "program": "dft", "energy_above_hull_meV_per_atom": 20, "magnetic_order": "none"}, "notes_on_the_results": {"notes": ["Every transition is moved up by 0.47 eV, which makes the least direct gap 1.45 eV, as in HSE06. That is also its band gap.", "The transition across r²SCAN's least direct gap, at Γ, is allowed: its Kane energy 2|p|²/m is 1.14 eV, as a mean over polarisations (1.7 across c and 0.00 along c). That is summed over the 2 transitions within about 0.03 eV of the lowest.", "Direct absorption that is under 1 per μm, but can still matter in a thick piece, begins at the least direct gap of 1.45 eV.", "Some polarisation reaches 1 per μm at 2.18 eV, and at 2.47 eV all of them do, a spread of 0.29 eV. By axis, it is first reached at 2.47 eV across c and 2.18 eV along c.", "Up to 8 eV, the mean ε₂, smoothed, has a peak of 17 at 6.1 eV.", "Light of 589 nm lies above the direct gap, so the index there is the real part of a complex one, which we haven't tested and which can change fast with the wavelength. The mean index rises by 0.1787 from 656 to 486 nm, for an Abbe number of 9.7, which doesn't count, since the crystal absorbs at or near those wavelengths.", "Sunlight (AM1.5G) offers 30.8 mA/cm² above the band gap of 1.45 eV, of which a film 500 nm thick on a mirror, with no reflection at its front, absorbs 16.6. With only the radiative loss of a perfect absorber with that gap, a film's efficiency would be 17.4%.", "Spin–orbit coupling, which is left out, narrows the least direct gap by 0.30 eV, and may move the onsets by as much. The absorption at 589 nm could then be much stronger. A solar cell's efficiency could be far from this one.", "The remaining notes are on the crystal's structure and ground state.", "Without spin–orbit coupling, a narrow gap in r²SCAN of a compound of Sb, Te, Hg or Tl can be too wide as well as too narrow."]}, "run_times": {"this_property": ["HSE06 single point with band energies (10 atoms, 100 k-points, bands at 1 k-point): 59 s on 16 vCPUs (AMD EPYC).", "r²SCAN single point with independent-particle optics, 2 runs (10 atoms, 169 k-points): 21 s (1 k-point for the optics, 16 empty bands) and 3.4 min (45 empty bands) on 4 vCPUs (AMD EPYC).", "Together these used 31 vCPU-minutes."]}}